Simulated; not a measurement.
{"formula": "Ga3BN4", "space_group": "Cm", "property": "point defect", "of": {"defect": "N vacancy", "site": ["N", "2a", 0.0517, 0, 0.3894]}, "method": {"name": "r²SCAN supercell at one k-point, searched from several starting structures in PBEsol, corrected for its size, and set against HSE06's band edges", "program": "VASP 6.6.1, with our DFT code for the band edges and the permittivity, and pydefect 0.10.1 for the correction", "known_error": "Seven anion vacancies' levels were 0.6 eV from measured ones on average; formation energies were 0.5 eV off for Schottky and Frenkel pairs, nearly all in halides, and a like calculation of neutral oxygen vacancies was 0.8 eV off."}, "notes": ["The remaining notes are on the crystal's structure and ground state.", "The gap in r²SCAN is typically 20 to 30% too narrow, by our tests."], "caution": "Some of these results are doubtful; see the notes after them.", "values": {"stable_charges": null, "transition_levels": null, "formation_energy_with_fermi_level_at_valence_band_top_eV": null, "formation_energy_with_fermi_level_in_mid_gap_eV": null}, "structure": {"cell": {"a": 11.122, "b": 3.045, "c": 5.264, "beta": 117}, "sites": [["Ga", "2a", 0, 0, 0], ["Ga", "2a", 0.2404, 0, 0.5795], ["Ga", "2a", 0.4822, 0, 0.4809], ["B", "2a", 0.7351, 0, 0.0501], ["N", "2a", 0.0517, 0, 0.3894], ["N", "2a", 0.2871, 0, 0.256], ["N", "2a", 0.5748, 0, 0.8993], ["N", "2a", 0.8011, 0, 0.8373]], "relaxed_in": "r²SCAN", "starting_structure": "an ordered model of a disordered alloy, made by putting other elements into a structure from the Materials Project or the Crystallography Open Database and relaxing it with the learned potential PET-OMat"}, "ground_state": {"method": "r²SCAN", "program": "our DFT code", "energy_above_hull_meV_per_atom": 271, "magnetic_order": "none"}, "notes_on_the_results": {"notes": ["By its imaginary polar vibration the perfect crystal would distort at 0 K, and these numbers are for the undistorted form.", "Charges from +3 to −3 were calculated, in a supercell of 80 atoms whose images lie 9.5 Å apart. There, at one mean-value k-point, away from Γ, VASP relaxed 21 defect structures with PBEsol, and then, with r²SCAN, the best at each charge that the defect held. A relaxation stops, often at its first step in the second functional, once it is predicted to gain under 4 meV more in the first or 8 meV in the second, and that gain is counted. One that runs out of steps may have up to 50 meV left. The size correction (after Kumagai and Oba) uses a static permittivity taken as 10 to over 200 by axis. In our DFT code's perturbation theory with r²SCAN a polar vibration is imaginary, at 175i cm⁻¹, so the crystal has no static permittivity of its own, and that vibration is taken as real and very soft. Of three sites it is on the one that is lowest at a charge of +3, by 1.65 and 2.13 eV in PBEsol. Its other charges were started only there, and on another site its levels may differ. Of the four sites that N has, only three were calculated.", "In our DFT code's perturbation theory with r²SCAN a polar vibration at Γ is imaginary, at 175i cm⁻¹, so the crystal would distort, unless zero-point motion or heat holds it. The numbers below are for its undistorted form, and may include some of that distortion's gain. Any correction for the cell's size uses a stand-in for its permittivity. So they are printed only as calculated, and, whatever is said below, none counts as a value.", "The band edges are HSE06's, by our DFT code, 3.6 eV apart. Aligned by the mean electrostatic potential, HSE06's valence-band top lies 0.57 eV below r²SCAN's, and its conduction-band bottom 0.31 eV above r²SCAN's, whose gap is 2.76 eV with the supercell's settings. Unless it is said below, a deep level stays put while those edges move, so its depth changes by that edge's shift.", "The defect's levels aren't settled, since the perfect crystal itself gains by the distortion that the defect sets off.", "What follows is what came out all the same, and none of it is settled. Started from the distortion around one of the defect's states, the perfect supercell falls by 0.61 eV in PBEsol, and each state's energy may hold a gain of that kind. As the Fermi level rises through the gap, the defect's charge goes from +3 to +2, then +1, then −2, then −3. (+3/+2) lies 1.18 eV above the valence-band top and 2.46 eV below the conduction-band bottom. (+2/+1) lies 1.43 eV above the valence-band top and 2.21 eV below the conduction-band bottom. (+1/−2) lies 2.58 eV above the valence-band top and 1.06 eV below the conduction-band bottom. It takes more than one electron at once (negative U), and there the charge 0 lies 0.35 eV higher and −1 lies 0.91 eV higher. (−2/−3) lies 2.61 eV above the valence-band top and 1.03 eV below the conduction-band bottom.", "At a charge of +3, its 4 nearest Ga (at first 1.87 Å away) move by up to 0.2 Å inwards. At a charge of +2, with one unpaired electron and 85% of the atoms' spin on two N, its 4 nearest Ga (at first 1.87 Å away) move about 0.1 Å inwards. At a charge of +1, its 4 nearest Ga (at first 1.87 Å away) move about 0.1 Å inwards. At a charge of −2, with one unpaired electron, its 4 nearest Ga (at first 1.87 Å away) move by up to 0.3 Å outwards and 0.2 Å inwards. At a charge of −3, its 4 nearest Ga (at first 1.87 Å away) move by up to 0.2 Å outwards and 0.3 Å inwards.", "Formation energy, not settled: 0.51 eV with the Fermi level in mid-gap (−3.92 eV at the valence-band top and −1.89 eV at the conduction-band bottom), under the conditions of growth that favour the defect most, with a chemical potential, counted from the element at 0 K, of −1.31 eV for N, in equilibrium with elemental Ga and solid BN from the Materials Project. Under the conditions that favour it least, it costs 0.28 eV more. Where the energy is below zero, the defect would form until it had moved the Fermi level. These energies put the crystal 271 meV per atom above its competing phases of other formulas, so it is taken as level with them, which narrows the chemical potentials' range or fixes them.", "At a charge of +2 the defect can capture an electron from the conduction-band bottom, which frees 2.21 eV. Its luminescence isn't settled, since its levels aren't, so these numbers are only for information. The atoms then move, by 4.1 amu^½ Å in mass-weighted distance, and give 0.77 eV to phonons, so the emission peaks at 1.44 eV. Of that relaxation, 0.32 eV is the correction for the cell's size, mostly for the ions' polarisation beyond it. The motion and its forces are only those within the cell. By the forces that set off that motion, the phonons' mean energy is 97 meV, and so the Huang–Rhys factor is 7.9. That makes the band 0.64 eV wide at half its height in the cold, and 0.66 eV at 300 K. The two states' parabolas cross 0.67 eV up, which is the classical barrier to capture without light. Any error in HSE06's gap passes into these energies.", "The remaining notes are on the crystal's structure and ground state.", "Another structure of this formula, one from the Materials Project in space group P-43m, lies 45 meV per atom below the crystal."]}, "run_times": {"this_property": ["Our DFT code, r²SCAN single point (8 atoms, 135 k-points): 4 s on 4 vCPUs (AMD EPYC).", "Our DFT code, HSE06 single point (8 atoms, 135 k-points): 19 s on 16 vCPUs (Intel Xeon).", "Our DFT code, r²SCAN single point with band energies (8 atoms, 270 k-points, bands at 4 k-points): 6 s on 4 vCPUs (AMD EPYC).", "Our DFT code, r²SCAN DFPT Γ-point phonons, permittivity and Born charges with their ground state (8 atoms, 200 k-points, further k-points of its own for the field's response): 26 s on 16 vCPUs (Intel Xeon).", "pydefect, finite-size charge corrections, 26 runs: 3 to 5 s each on 4 vCPUs (AMD EPYC), summing to 1.9 min.", "Its runs, timed or not, include those on the perfect crystal, and any on an element, but not those behind its hull of competing phases."]}}